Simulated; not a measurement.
{"formula": "YCu3Ga2", "space_group": "P6_3/mmc", "property": "orbital make-up of the electronic states", "method": {"name": "r²SCAN, with Löwdin's projections of the states", "program": "our DFT code", "known_error": "In our tests on 61 crystals, our DFT code and VASP agreed within 0.05 eV on a centre and 1 point on a share nine times in ten, but another choice of orbitals often changes a share by 10 to 60% of itself, and typically moves a centre by 0.1 eV, or by 0.3 for an early metal's d and 0.7 for a metal's p."}, "notes": ["Our DFT code projects the states on free atoms' orbitals, made orthogonal by Löwdin's method, and our own script averages over energy, so counts and shares are approximate.", "A shell's centre is the mean energy of the middle 80% of its filled states, over all its element's atoms, and its marks are the means around their 10% and 90% points. Its count includes its share of the bonds, so a formally empty shell has one too.", "Energies are from the Fermi level, and states are counted down to −12 eV, or −17 for Y 4d, Ga 4s and Ga 4p. A shell may have gaps between its marks, so its centre is a mean and needn't be a level. Weight in a distant band can pull a mark far out, and the centre too.", "Densities of states are of both spins, and are converged to about 5%, except beside narrow peaks and in dips. Those at the Fermi level are averaged over about 0.1 eV, so beside a steep edge they take in its tail.", "The rest of the states lies in shells that aren't named, such as most elements' outer s, or in no orbital, as between the atoms. Most metals' empty p shells aren't projected on, so their neighbours' counts and shares take in part of that weight.", "The d shell of Y is wide enough to take in part of the neighbours' states, so its weight in the filled states and at the Fermi level can be too high."], "structure": {"cell": {"a": 4.106, "c": 13.169}, "sites": [["Y", "2b", 0, 0, 0.25], ["Cu", "2a", 0, 0, 0], ["Cu", "4f", "1/3", "2/3", 0.0827], ["Ga", "4f", "1/3", "2/3", 0.6069]], "relaxed_in": "r²SCAN", "starting_structure": "a calculated one from the Alexandria database"}, "values": {"filled_shells": {"Y 4d": {"electrons_per_atom": 2.1, "centre_eV": -2.19, "lower_mark_eV": -6.4, "upper_mark_eV": -0.3}, "Cu 3d": {"electrons_per_atom": 9.7, "centre_eV": -3.37, "lower_mark_eV": -4.4, "upper_mark_eV": -2.4}, "Ga 4s": {"electrons_per_atom": 1.3, "centre_eV": -6.78, "lower_mark_eV": -9.1, "upper_mark_eV": -2.0}, "Ga 4p": {"electrons_per_atom": 2.7, "centre_eV": -2.91, "lower_mark_eV": -6.3, "upper_mark_eV": -0.5}}, "states_at_the_fermi_level_per_eV_per_atom": 0.39, "mean_states_per_eV_per_atom_in_ranges_from_the_fermi_level": {"−1.5 to 0 eV": 0.45, "−0.3 to 0 eV": 0.43, "0 to 0.3 eV": 0.39, "0 to 1.5 eV": 0.33}, "shares_at_the_fermi_level_percent": {"Y 4d": 36, "Ga 4p": 36, "Cu 3d": 14, "Ga 4s": 3, "the rest": 11}, "states_at_the_fermi_level_per_eV_per_atom_of_its_element": {"Y 4d": 0.85, "Cu 3d": 0.11, "Ga 4s": 0.035, "Ga 4p": 0.42}}, "ground_state": {"method": "r²SCAN", "program": "our DFT code", "energy_above_hull_meV_per_atom": 51, "magnetic_order": "none"}, "notes_on_the_results": {"notes": ["Within 1.5 eV of the Fermi level the density of states, per eV and atom and averaged over about 0.1 eV, is highest (0.54) at −1.25 eV. Within 1.5 eV of the Fermi level it is lowest (0.25) at +1.20 eV.", "The remaining notes are on the crystal's structure and ground state.", "The crystal lies 51 meV per atom above another structure of this formula, one built by analogy with a form of ErCu₃Ga₂, in space group Cmmm."]}, "run_times": {"this_property": ["Our DFT code, r²SCAN single point with density of states (12 atoms, 300 k-points, 1,620-point k-mesh for the density of states): 22 s on 16 vCPUs (Intel Xeon)."]}}